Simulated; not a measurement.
{"formula": "LiCd2(SeO3)2(OH)", "space_group": "P2_1/c", "property": "spin–orbit splittings at the band edges", "method": {"name": "r²SCAN with spin–orbit coupling", "program": "dft", "known_error": "In our tests on 11 semiconductors with no atom heavier than tellurium, r²SCAN's split-off energies were typically 5% under the measured ones (in Carrier and Wei, arXiv:cond-mat/0403409), while its gaps are usually too narrow, and its spin splittings have had only one test against measurement (Sakano et al., arXiv:1205.3005)."}, "notes": ["The bands, and so the gap, were made self-consistent with spin–orbit coupling, with no atom moved.", "The crystal has an inversion, which with time reversal keeps every level twofold, so no band's spins are split.", "Coordinates of k are in the reciprocal axes of the conventional cell.", "The remaining notes are on the crystal's structure and ground state.", "The gap in r²SCAN is typically 20 to 30% too narrow, by our tests."], "values": {"r²SCAN_gap_without_the_coupling_eV": 4.14, "r²SCAN_gap_with_the_coupling_eV": 4.14, "valence_top_at": "near k = (0, 0.29, 0)", "conduction_bottom_at": "near k = (0.01, 0, −0.38)", "valence_spin_splitting_meV": 0, "valence_spin_splitting_coefficient_α_eV_Å": 0, "conduction_spin_splitting_meV": 0, "conduction_spin_splitting_coefficient_α_eV_Å": 0}, "structure": {"cell": {"a": 5.81, "b": 10.278, "c": 11.509, "beta": 90.32}, "sites": [["Li", "4e", 0.127, 0.1895, 0.1393], ["Cd", "4e", 0.1214, 0.6018, 0.1039], ["Cd", "4e", 0.3519, 0.6187, 0.7936], ["H", "4e", 0.3282, 0.0867, 0.4508], ["Se", "4e", 0.12, 0.0893, 0.8452], ["Se", "4e", 0.3984, 0.6661, 0.4972], ["O", "4e", 0.0182, 0.2243, 0.7762], ["O", "4e", 0.1211, 0.0034, 0.168], ["O", "4e", 0.1374, 0.7311, 0.4612], ["O", "4e", 0.2252, 0.0137, 0.4386], ["O", "4e", 0.2941, 0.0176, 0.7435], ["O", "4e", 0.4275, 0.2509, 0.0937], ["O", "4e", 0.4425, 0.747, 0.6252]], "relaxed_in": "r²SCAN", "starting_structure": "a measured one from the Crystallography Open Database"}, "ground_state": {"method": "r²SCAN", "program": "dft", "energy_above_hull_meV_per_atom": 0, "magnetic_order": "none"}, "notes_on_the_results": {"notes": ["Without the coupling, neither edge is a threefold level that lies clear of the other bands, so no split-off energy is given."]}, "run_times": {"this_property": ["r²SCAN+SOC single point with band energies (52 atoms, 16 k-points, with a search for the band edges over many further k-points): 60 s on 16 vCPUs (AMD EPYC)."]}}